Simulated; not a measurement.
{"title": "First ligand exchange, on hydroxylated monoclinic HfO₂(-111), with 2.3 terminal OH and 2.3 bridging OH per nm²: Si₂Cl₆ binds at O–H and loses Cl as HCl", "sort": "first ligand exchange", "process": "Steps of this sort occur in a precursor's half-cycle of atomic layer deposition. These molecules and this surface are one of many combinations that were calculated for comparison, and need not be a working process.", "equation": "O–H* + Si₂Cl₆ → O–Si(SiCl₃)Cl₂* + HCl", "notation": "A star marks what is bound to the surface. SiCl₃ is trichlorosilyl.", "surface": "hydroxylated monoclinic HfO₂(-111), with 2.3 terminal OH and 2.3 bridging OH per nm²", "molecules": ["Si₂Cl₆, hexachlorodisilane (HCDS)", "HCl, hydrogen chloride"], "series": [{"series": "on several surfaces: Si₂Cl₆ binds at X–H and loses Cl as HCl", "what_changes": "the surface", "here": "hydroxylated monoclinic HfO₂(-111), with 2.3 terminal OH and 2.3 bridging OH per nm²"}, {"series": "on hydroxylated monoclinic HfO₂(-111), with 2.3 terminal OH and 2.3 bridging OH per nm²: a precursor of Si binds at O–H and loses Cl as HCl", "what_changes": "the rest of the precursor", "here": "Si₂Cl₆"}, {"series": "on hydroxylated monoclinic HfO₂(-111), with 2.3 terminal OH and 2.3 bridging OH per nm²: Si₂Cl₆ loses one Cl after another, the first as it arrives from the gas", "what_changes": "the number of ligands already lost", "here": 0}], "method": {"slab": "The slab was cut from the bulk crystal, with 3 trilayers, of which the lowest is held. Water was split on it, at places that were sought with the learned potential PET-MAD and ranked in r²SCAN+rVV10. Its back has the same ending, which is held too. The cell has r²SCAN+rVV10's own lattice constants. A terminal OH can lean over to bridge two Hf at almost no change of energy, so an adsorbate can move it. On the like face of ZrO₂ every OH is bridging. For this record DFT relaxed all but the 45 held atoms of the slab's 126 (Hf₃₆H₁₂O₇₈), in a periodic cell of 11.87 by 12.09 Å at 114° (1.31 nm²) that is 27.5 Å high.", "dft": "Plane-wave PAW DFT in our DFT code, with a cutoff of 540 eV (around which the plane waves fade out), the Γ point alone, Gaussian smearing of 0.01 eV and a dipole correction. Each gas is one molecule in a box, at the same cutoff. Structures were converged on r²SCAN+rVV10's own forces, to 0.03 eV/Å unless a doubt says otherwise, by our optimiser, in which a learned potential only chooses the next point. Each energy is then a single point with a search for lower electronic states, magnetic ones included. The values in HSE06-D3(BJ), rev-vdW-DF2, RPBE and ωB97M-V are such single points on r²SCAN+rVV10's structures, and not those methods' own minima or saddles. RPBE has no dispersion term, so can put a state that dispersion binds, as it does a large adsorbed molecule, far too high.", "search": "Paths were searched with the potential PET-MAD (PET-MAD-S 1.6, learned from r²SCAN without spin), with D3(BJ) added. From 16 choices of reacting atoms it relaxed 224 poses with the bonds half made, tried to climb from 32 of them to saddles, and drove the bonds from 20 other starts, and found 8 paths, repeats included. The choices were of these sorts: at an OH bonded to one Hf, with that group's own hydrogen; at an OH bonded to two Hf, with that group's own hydrogen; at an OH bonded to two Hf, with the proton of a neighbour, an OH bonded to one Hf; at an OH bonded to one Hf, with the proton of a neighbour, an OH bonded to two Hf; at an O atom bonded to three Hf, with the proton of a neighbour, an OH bonded to two Hf; at an O atom bonded to three Hf, with the proton of a neighbour, an OH bonded to one Hf. A second learned potential made 170 further searches for saddles and relaxed 200 poses of the adsorbed gas. 5 of the lowest paths were then tried in DFT. Each saddle has a negative curvature in DFT, and was followed down on both sides. A lower path, or another reaction altogether, may exist. Any barrier between the gas and the path's start wasn't searched for in DFT.", "zero_point_terms": "They are harmonic, from the vibrations of 14 atoms at and around the reacting bonds, with all the others held. Each is for r²SCAN+rVV10's own states, and needn't suit a method whose value is between others.", "warnings": "The optimiser's points go through the program's interface for dynamics, which can warn of a trajectory's energy whenever the search jumps to an unrelated structure. A real change of electronic state at a given structure shows against its single point, and is then listed as a doubt."}, "known_errors": ["This sort of step missed our check against measurements. Against 4 measured apparent activation energies, of silanes with silica's OH and of water with Al–CH₃, with zero-point terms added, r²SCAN+rVV10 was off by 0.27 eV on average (31% of their mean size), and too low in 2. On the same structures the error was 0.26 eV (30%) in HSE06-D3(BJ), 0.28 eV (33%) in rev-vdW-DF2, 0.48 eV (56%) in RPBE. Of 5 differences over 0.3 eV between those cases, r²SCAN+rVV10 had the right sign in 3, and was off by 0.45 eV (55%) on average. One reference was measured in supercritical CO₂, and one is our slope through two measured rates. No barrier of a metal precursor, or on a nitride, was checked. As a rough test of energies, one molecule's ligand exchanges in r²SCAN+rVV10 released this share of a whole cycle's measured heat, which includes the film's condensation: 72% for Al₂O₃.", "In 97 random steps of this kind, searched with one potential, a second search with twice the tries found a path more than 0.1 eV lower, or one with no barrier, in 16, where barriers averaged 0.9 eV. Three slower ones hadn't ended, and neither search can find a mechanism that wasn't among its routes.", "On our structures, mostly of non-metals, VASP's single points repeated 133 of r²SCAN+rVV10's barriers to 0.008 eV on average (1% of their mean size), and 159 reaction energies to 0.012 eV (1%). A finer k-mesh moved such values by under 0.01 eV on average (under 1%), and by 0.17 eV at most.", "Energies are electronic ones, extrapolated to no smearing, with no zero-point, thermal or entropy terms and no spin–orbit coupling. They hold for this slab and coverage, and the slab's size wasn't varied for this case."], "doubts": ["Some of these results are doubtful; see the notes after them."], "reacting_bonds": {"site_and_mechanism": "at an O atom bonded to three Hf, with the proton of a neighbour, an OH bonded to one Hf", "bonds_to_form": ["H124–Cl133", "Si127–O109"], "bonds_to_break": ["O121–H124", "Si127–Cl133"]}, "outcome": "Two saddles were found on the path. The path's largest rise is from intermediate 1 to the products apart.", "values": [{"quantity": "barrier", "definition": "The energy of saddle 2 less that of intermediate 1. It's the path's largest rise from a minimum to a later saddle.", "eV": {"r²SCAN+rVV10": 0.87, "HSE06-D3(BJ)": 0.88, "rev-vdW-DF2": 0.75, "RPBE": 0.76, "ωB97M-V": 0.85}, "agreement": "The slab's 4 methods with dispersion span 0.13 eV, or 15% of r²SCAN+rVV10's value.", "zero_point_term_to_add_eV": {"r²SCAN+rVV10": -0.11}}, {"quantity": "saddle's energy from the gas", "definition": "The energy of saddle 1 less that of the reactants apart. It's negative where the saddle lies below the gas's level.", "eV": {"r²SCAN+rVV10": -1.37, "HSE06-D3(BJ)": -1.67, "rev-vdW-DF2": -1.01, "RPBE": 0.75, "ωB97M-V": -1.38}, "agreement": "The slab's 4 methods with dispersion agree on the sign, and span 0.66 eV, or 48% of r²SCAN+rVV10's value. RPBE, without dispersion, has the opposite sign to r²SCAN+rVV10.", "zero_point_term_to_add_eV": {"r²SCAN+rVV10": 0.04}}, {"quantity": "reverse barrier, out of an earlier well", "definition": "The energy of saddle 1 less that of intermediate 1. It's the largest such rise on the way back from the path's end. Intermediate 1 comes before the step's own change is complete, and from the path's end back to it the largest rise is only 0.14 eV in r²SCAN+rVV10.", "eV": {"r²SCAN+rVV10": 1.56, "HSE06-D3(BJ)": 1.55, "rev-vdW-DF2": 1.4, "RPBE": 1.44, "ωB97M-V": 1.6}, "agreement": "The slab's 4 methods with dispersion span 0.20 eV, or 13% of r²SCAN+rVV10's value.", "zero_point_term_to_add_eV": {"r²SCAN+rVV10": -0.02}}, {"quantity": "largest rise", "definition": "Each method's own largest rise from one state to a later one, between the reactants and the products, among the states that it calculated. In r²SCAN+rVV10 it's from intermediate 1 to the products apart.", "eV": {"r²SCAN+rVV10": 1.38, "HSE06-D3(BJ)": 1.39, "rev-vdW-DF2": 1.17, "RPBE": 0.76, "ωB97M-V": 1.35}, "agreement": "The slab's 4 methods with dispersion span 0.22 eV, or 16% of r²SCAN+rVV10's value.", "zero_point_term_to_add_eV": {"r²SCAN+rVV10": -0.15}}, {"quantity": "adsorption energy", "definition": "The energy of the path's start less that of the reactants apart. It's negative where the gas binds. In that state O109–Si127 formed already, though none of the step's bonds has parted. Only places near the reacting sites were searched.", "eV": {"r²SCAN+rVV10": -1.65, "HSE06-D3(BJ)": -1.98, "rev-vdW-DF2": -1.25, "RPBE": 0.55, "ωB97M-V": -1.72}, "agreement": "The slab's 4 methods with dispersion agree on the sign, and span 0.73 eV, or 44% of r²SCAN+rVV10's value. RPBE, without dispersion, has the opposite sign to r²SCAN+rVV10.", "zero_point_term_to_add_eV": {"r²SCAN+rVV10": 0.05}}, {"quantity": "reaction energy", "definition": "The energy of the products apart less that of the reactants apart. It's negative where the step releases energy. The surface after was relaxed from this path's end, and may not be in its lowest form.", "eV": null}, {"quantity": "reaction energy before anything leaves", "definition": "The energy of the path's end less that of the reactants apart.", "eV": null}, {"quantity": "desorption energy of what leaves", "definition": "The energy of the products apart less that of the path's end. It includes the surface's relaxation afterwards, and no barrier to it was searched for.", "eV": {"r²SCAN+rVV10": 0.65, "HSE06-D3(BJ)": 0.65, "rev-vdW-DF2": 0.56, "RPBE": 0.03, "ωB97M-V": 0.62}, "agreement": "The slab's 4 methods with dispersion agree on the sign, and span 0.09 eV, or 14% of r²SCAN+rVV10's value.", "zero_point_term_to_add_eV": {"r²SCAN+rVV10": -0.05}}], "rate_constants": {"about": "log₁₀ of rates in s⁻¹ over one saddle at one site, by harmonic transition-state theory. Each takes its method's energies, and r²SCAN+rVV10's quantum vibrations of the atoms that the zero-point terms cover, with those under 50 cm⁻¹ raised to that. The spread is that of the methods with dispersion. It isn't the whole error, since tunnelling, other paths, anharmonic motion and the other atoms' entropy are left out. None is given where a barrier is too low for the theory, or from a molecule that the method binds by under 3kT. They haven't been checked against measurements, and aren't rates of growth or etching.", "tables": [{"of": "From intermediate 1 over saddle 2. Another stretch of the step rises by more than this barrier, so the whole step can be slower.", "rates": [{"celsius": 100, "log10_per_second": {"r²SCAN+rVV10": 2.8, "HSE06-D3(BJ)": 2.5, "rev-vdW-DF2": 4.3, "RPBE": 4.3, "ωB97M-V": 2.9}, "spread_in_decades": 1.8}, {"celsius": 200, "log10_per_second": {"r²SCAN+rVV10": 5.0, "HSE06-D3(BJ)": 4.8, "rev-vdW-DF2": 6.2, "RPBE": 6.2, "ωB97M-V": 5.1}, "spread_in_decades": 1.4}, {"celsius": 300, "log10_per_second": {"r²SCAN+rVV10": 6.5, "HSE06-D3(BJ)": 6.3, "rev-vdW-DF2": 7.5, "RPBE": 7.4, "ωB97M-V": 6.6}, "spread_in_decades": 1.2}, {"celsius": 400, "log10_per_second": {"r²SCAN+rVV10": 7.5, "HSE06-D3(BJ)": 7.4, "rev-vdW-DF2": 8.3, "RPBE": 8.3, "ωB97M-V": 7.6}, "spread_in_decades": 0.9}]}, {"of": "Backwards from intermediate 1 over saddle 1.", "rates": [{"celsius": 100, "log10_per_second": {"r²SCAN+rVV10": -8.5, "HSE06-D3(BJ)": -8.5, "rev-vdW-DF2": -6.4, "RPBE": -7.0, "ωB97M-V": -9.1}, "spread_in_decades": 2.7}, {"celsius": 200, "log10_per_second": {"r²SCAN+rVV10": -4.1, "HSE06-D3(BJ)": -4.1, "rev-vdW-DF2": -2.4, "RPBE": -2.9, "ωB97M-V": -4.6}, "spread_in_decades": 2.2}, {"celsius": 300, "log10_per_second": {"r²SCAN+rVV10": -1.2, "HSE06-D3(BJ)": -1.2, "rev-vdW-DF2": 0.1, "RPBE": -0.2, "ωB97M-V": -1.6}, "spread_in_decades": 1.7}, {"celsius": 400, "log10_per_second": {"r²SCAN+rVV10": 0.8, "HSE06-D3(BJ)": 0.8, "rev-vdW-DF2": 1.9, "RPBE": 1.6, "ωB97M-V": 0.4}, "spread_in_decades": 1.5}]}]}, "notes": ["A separate search over sites and conformers found no product of this equation alone that lies more than 0.05 eV below this path's.", "The first search's path had its top at -1.37 eV from the reactants apart in r²SCAN+rVV10, and a saddle at which none of the step's bonds was clearly changing. So the search was repeated from another seed. That gave a path whose saddles and end reach -1.37 eV, and whose last energy, with any further reactions, is -1.54 eV. It was less sound or not clearly better, so this record gives the first. The first's last energy is -1.54 eV."], "states": {"about": "All of these are r²SCAN+rVV10's, unless a key names another method. An atom's number is its place in the cell, and a bonded neighbour is any atom within about 1.3 times the sum of the covalent radii, which at a saddle can be a mere contact. Energies count from the surface before the step, with any arriving gas far away. An imaginary wavenumber is from DFT's curvature along a direction that the optimiser's model gave, so its size is a lower limit. Stiff vibrations are the harmonic ones above 1300 cm⁻¹, of the atoms around the reacting bonds alone. A slab's gap and edges are those of the whole thin slab at its k-points, surface states and underside included, so they aren't the material's own. Where a molecule has no bound empty level, its LUMO is a state of its box. The dipole is the whole cell's, and is positive where its positive end is on top.", "in_order": [{"state": "the surface before the step", "is": "a minimum", "lengths_Å": {"O121–H124": 0.96}, "stiff_vibrations_per_cm": [3841], "bonded_neighbours_Å": {"O109": "Hf107 2.16, Hf100 2.16, Hf97 2.19", "O121": "H124 0.96, Hf97 2.03", "H124": "O121 0.96"}, "bader_charges_e": {"O109": -1.38, "O121": -1.25, "H124": 0.57}, "gap_eV": {"r²SCAN+rVV10": 4.86, "HSE06-D3(BJ)": 5.98}, "band_edges_from_the_vacuum_eV": {"r²SCAN+rVV10": {"highest_filled": -7.01, "lowest_empty": -2.15}, "HSE06-D3(BJ)": {"highest_filled": -7.74, "lowest_empty": -1.76}}, "dipole_e_Å": 0.01}, {"state": "the arriving gas", "is": "a molecule of Si₂Cl₆", "lengths_Å": {"Si127–Cl133": 2.03}, "bonded_neighbours_Å": {"Si127": "Cl134 2.03, Cl132 2.03, Cl133 2.03, Si129 2.33", "Cl133": "Si127 2.03"}, "bader_charges_e": {"Si127": 2.27, "Cl133": -0.76}, "homo_lumo_gap_eV": {"r²SCAN+rVV10": 6.07, "HSE06-D3(BJ)": 6.81}}, {"state": "the path's start", "is": "a minimum", "energy_eV": -1.65, "lengths_Å": {"H124–Cl133": 3.13, "Si127–O109": 1.77, "O121–H124": 0.97, "Si127–Cl133": 2.23}, "stiff_vibrations_per_cm": [3670], "bonded_neighbours_Å": {"O109": "Si127 1.77, Hf97 2.25, Hf100 2.28, Hf107 2.51", "O121": "H124 0.97, Si127 1.80, Hf97 2.17", "H124": "O121 0.97", "Si127": "O109 1.77, O121 1.80, Cl132 2.21, Cl133 2.23, Cl134 2.41, Si129 2.40", "Cl133": "Si127 2.23"}, "bader_charges_e": {"O109": -1.52, "O121": -1.42, "H124": 0.62, "Si127": 2.59, "Cl133": -0.75, "sum over the atoms from the gas": 0.13}, "gap_eV": {"r²SCAN+rVV10": 3.82, "HSE06-D3(BJ)": 4.68}, "dipole_e_Å": -0.79, "other_bonds_since_the_reactants": "Hf100–Cl132, Hf107–Cl134 and O121–Si127 formed"}, {"state": "saddle 1", "is": "a saddle", "energy_eV": -1.37, "lengths_Å": {"H124–Cl133": 2.27, "Si127–O109": 1.75, "O121–H124": 0.97, "Si127–Cl133": 2.77}, "angles_deg": {"O121–H124–Cl133": 115, "Si127–Cl133–H124": 53, "Cl133–Si127–O109": 118}, "imaginary_wavenumber_per_cm": 122, "stiff_vibrations_per_cm": [3595], "bonded_neighbours_Å": {"O109": "Si127 1.75, Hf97 2.27, Hf100 2.31, Hf107 2.47", "O121": "H124 0.97, Si127 1.75, Hf97 2.21", "H124": "O121 0.97", "Si127": "O121 1.75, O109 1.75, Cl132 2.26, Cl134 2.33, Si129 2.39", "Cl133": "none"}, "bader_charges_e": {"O109": -1.53, "O121": -1.44, "H124": 0.63, "Si127": 2.33, "Cl133": -0.69}, "gap_eV": {"r²SCAN+rVV10": 3.87, "HSE06-D3(BJ)": 4.72}, "dipole_e_Å": -0.89, "other_bonds_since_the_reactants": "Hf100–Cl132, Hf107–Cl134 and O121–Si127 formed"}, {"state": "intermediate 1", "is": "a minimum", "energy_eV": -2.93, "lengths_Å": {"H124–Cl133": 3.33, "Si127–O109": 1.72, "O121–H124": 0.97, "Si127–Cl133": 5.63}, "stiff_vibrations_per_cm": [3738], "bonded_neighbours_Å": {"O109": "Si127 1.72, Hf97 2.30, Hf107 2.33, Hf100 2.46", "O121": "H124 0.97, Si127 1.72, Hf97 2.21", "H124": "O121 0.97", "Si127": "O109 1.72, O121 1.72, Cl134 2.18, Cl132 2.18, Si129 2.36", "Cl133": "Hf108 2.47"}, "bader_charges_e": {"O109": -1.54, "O121": -1.43, "H124": 0.64, "Si127": 2.63, "Cl133": -0.71}, "gap_eV": {"r²SCAN+rVV10": 4.51, "HSE06-D3(BJ)": 5.42}, "dipole_e_Å": -0.44, "other_bonds_since_the_reactants": "Hf100–Cl132, Hf107–Cl134, Hf108–Cl133 and O121–Si127 formed"}, {"state": "saddle 2", "is": "a saddle", "energy_eV": -2.06, "lengths_Å": {"H124–Cl133": 1.3, "Si127–O109": 1.75, "O121–H124": 2.39, "Si127–Cl133": 4.89}, "angles_deg": {"O121–H124–Cl133": 148, "Si127–Cl133–H124": 9, "Cl133–Si127–O109": 119}, "imaginary_wavenumber_per_cm": 126, "stiff_vibrations_per_cm": [2757], "bonded_neighbours_Å": {"O109": "Si127 1.75, Hf107 2.31, Hf97 2.33, Hf100 2.34", "O121": "Si127 1.64, Hf97 2.09", "H124": "Cl133 1.30", "Si127": "O121 1.64, O109 1.75, Cl132 2.22, Cl134 2.24, Si129 2.35", "Cl133": "H124 1.30, Hf108 2.99"}, "bader_charges_e": {"O109": -1.54, "O121": -1.52, "H124": 0.35, "Si127": 2.74, "Cl133": -0.33}, "gap_eV": {"r²SCAN+rVV10": 4.09, "HSE06-D3(BJ)": 4.98}, "dipole_e_Å": -0.53, "other_bonds_since_the_reactants": "Hf100–Cl132, Hf107–Cl134, Hf108–Cl133 and O121–Si127 formed"}, {"state": "the path's end", "is": "a minimum", "energy_eV": -2.2, "lengths_Å": {"H124–Cl133": 1.31, "Si127–O109": 1.75, "O121–H124": 3.36, "Si127–Cl133": 5.22}, "stiff_vibrations_per_cm": [2606], "bonded_neighbours_Å": {"O109": "Si127 1.75, Hf107 2.29, Hf100 2.33, Hf97 2.35", "O121": "Si127 1.64, Hf97 2.06", "H124": "Cl133 1.31", "Si127": "O121 1.64, O109 1.75, Cl132 2.20, Cl134 2.21, Si129 2.36", "Cl133": "H124 1.31, Hf108 2.88"}, "bader_charges_e": {"O109": -1.54, "O121": -1.51, "H124": 0.37, "Si127": 2.83, "Cl133": -0.35}, "gap_eV": {"r²SCAN+rVV10": 4.13, "HSE06-D3(BJ)": 5.02}, "dipole_e_Å": -0.44, "other_bonds_since_the_reactants": "Hf100–Cl132, Hf107–Cl134, Hf108–Cl133 and O121–Si127 formed"}, {"state": "the surface after the step", "is": "a minimum", "lengths_Å": {"Si127–O109": 1.76}, "bonded_neighbours_Å": {"O109": "Si127 1.76, Hf107 2.29, Hf100 2.32, Hf97 2.35", "O121": "Si127 1.64, Hf97 2.05", "Si127": "O121 1.64, O109 1.76, Cl132 2.22, Cl134 2.24, Si129 2.35"}, "bader_charges_e": {"O109": -1.54, "O121": -1.51, "Si127": 2.67}, "gap_eV": {"r²SCAN+rVV10": 3.91, "HSE06-D3(BJ)": 4.8}, "band_edges_from_the_vacuum_eV": {"r²SCAN+rVV10": {"highest_filled": -7.01, "lowest_empty": -3.1}, "HSE06-D3(BJ)": {"highest_filled": -7.51, "lowest_empty": -2.71}}, "dipole_e_Å": -0.66, "other_bonds_since_the_reactants": "Hf100–Cl132, Hf107–Cl134 and O121–Si127 formed"}, {"state": "the leaving gas", "is": "a molecule of HCl", "lengths_Å": {"H124–Cl133": 1.28}, "stiff_vibrations_per_cm": [2971], "bonded_neighbours_Å": {"H124": "Cl133 1.28", "Cl133": "H124 1.28"}, "bader_charges_e": {"H124": 0.29, "Cl133": -0.29}, "homo_lumo_gap_eV": {"r²SCAN+rVV10": 7.77, "HSE06-D3(BJ)": 8.29}}]}, "structures": {"about": "Positions in Å of the reacting groups and the atoms that hold them, with the vacuum along +z. The slab is periodic in its plane, so two bonded atoms may be printed a cell apart. The minima and saddles are r²SCAN+rVV10's.", "the path's start": "Hf97 -3.63 9.35 14.79; Hf100 -1.08 6.81 14.91; Hf107 -0.54 10.97 15.15; Hf108 -6.87 7.16 15.04; O109 -1.68 8.82 15.78; O121 -3.46 9.75 16.92; H124 -4.10 10.04 17.59; Si127 -2.00 8.88 17.52; Cl128 -1.27 10.64 20.85; Si129 -2.40 9.26 19.85; Cl130 -4.37 9.98 19.92; Cl131 -2.33 7.59 21.03; Cl132 -0.21 7.61 17.78; Cl133 -3.23 7.04 17.84; Cl134 -0.90 11.01 17.64", "saddle 1": "Hf97 -3.65 9.34 14.77; Hf100 -1.08 6.79 14.91; Hf107 -0.55 10.96 15.14; Hf108 -6.86 7.15 15.04; O109 -1.67 8.85 15.77; O121 -3.60 9.37 16.98; H124 -4.30 9.01 17.56; Si127 -2.02 8.82 17.49; Cl128 -0.35 9.96 20.54; Si129 -1.99 8.91 19.87; Cl130 -3.66 9.97 20.43; Cl131 -1.86 7.18 20.93; Cl132 -0.61 7.05 17.54; Cl133 -3.86 6.94 18.39; Cl134 -1.17 10.98 17.60", "saddle 2": "Hf97 -3.68 9.29 14.76; Hf100 -1.07 6.78 14.86; Hf107 -0.58 10.93 15.14; Hf108 -6.87 7.15 15.11; O109 -1.57 8.92 15.67; O121 -3.72 8.69 16.76; H124 -5.65 8.11 18.04; Si127 -2.17 8.78 17.31; Cl128 -1.30 8.73 20.94; Si129 -2.80 8.61 19.57; Cl130 -4.19 10.07 20.01; Cl131 -3.77 6.80 19.82; Cl132 -0.88 6.99 17.56; Cl133 -6.91 7.78 18.04; Cl134 -1.38 10.84 17.68", "the path's end": "Hf97 -3.69 9.30 14.74; Hf100 -1.07 6.78 14.85; Hf107 -0.58 10.92 15.14; Hf108 -6.88 7.16 15.12; O109 -1.56 8.91 15.66; O121 -3.72 8.69 16.71; H124 -6.09 7.05 18.42; Si127 -2.19 8.77 17.28; Cl128 -1.69 8.38 21.01; Si129 -3.03 8.51 19.47; Cl130 -4.39 9.98 19.94; Cl131 -4.11 6.71 19.49; Cl132 -0.88 7.02 17.57; Cl133 -7.22 7.52 17.96; Cl134 -1.39 10.78 17.72"}, "notes_on_the_results": {"doubts": ["At saddle 2 none of the step's own bonds is clearly forming or breaking: each is either well beyond a bond's length or little changed by the unstable mode, in which H124 moves most. So it's either a very loose saddle or that of another motion on the way, such as a group's turning. Values that rest on it are this path's, and a better path may lie lower.", "The barrier counts from a well 1.28 eV below the whole adsorbed gas, in which a ligand has passed to the surface (Hf108–Cl133 formed). It isn't that of a direct exchange."]}, "run_times": ["search for the step's paths with the learned potential PET-MAD and D3(BJ), 2 runs (134 atoms): 7,252 to 19,839 s each on 16 vCPUs (AMD EPYC, Intel Xeon).", "first guesses at the step's saddles with the learned potential PET-MAD and D3(BJ), 2 runs (134 atoms): 582 to 584 s each on 16 vCPUs (AMD EPYC).", "searches for saddles and their ends with a learned potential, and not DFT, 6 runs (134 atoms): 23 to 543 s each on one shared H100.", "turning groups about their bonds, with no energies, 2 runs: 2 to 3 s each on 4 vCPUs (AMD EPYC, Intel Xeon).", "relaxations with a learned potential, and not DFT, 3 runs (132 to 134 atoms): 27 to 30 s each on one shared H100.", "checks of the proposed structures with the learned potential PET-MAD and D3(BJ), 3 runs (134 atoms): 59 to 538 s each on 8 vCPUs (AMD EPYC, Intel Xeon).", "r²SCAN+rVV10 relaxation in our DFT code, with the learned potential PET-MAD choosing the steps, 16 runs (126 to 134 atoms): 44 to 193 s each on 16 vCPUs (AMD EPYC, Intel Xeon).", "r²SCAN+rVV10 single point in our DFT code, with a search for lower electronic states, 26 runs (126 to 134 atoms): 99 to 350 s each on 16 vCPUs (AMD EPYC, Intel Xeon).", "r²SCAN+rVV10 relaxation of a molecule in our DFT code, with the learned potential PET-MAD choosing the steps, 3 runs (2 to 8 atoms): 18 to 22 s each on 8 vCPUs (AMD EPYC).", "r²SCAN+rVV10 single point of a molecule in our DFT code, with a search for lower electronic states, 3 runs (2 to 8 atoms): 11 to 25 s each on 8 vCPUs (AMD EPYC).", "r²SCAN+rVV10 search for saddles and their ends in our DFT code, with the learned potential PET-MAD choosing the steps, 6 runs (134 atoms): 941 to 6,435 s each on 16 vCPUs (AMD EPYC, Intel Xeon).", "search for the lowest product with the learned potential PET-MAD and D3(BJ) (134 atoms): 431 s on 16 vCPUs (Intel Xeon).", "rev-vdW-DF2 single point of a molecule in our DFT code, with a search for lower electronic states, 3 runs (2 to 8 atoms): 11 to 36 s each on 8 vCPUs (AMD EPYC, Intel Xeon).", "RPBE single point of a molecule in our DFT code, with a search for lower electronic states, 3 runs (2 to 8 atoms): 5 to 17 s each on 8 vCPUs (AMD EPYC, Intel Xeon).", "HSE06-D3(BJ) single point of a molecule in our DFT code, with a search for lower electronic states (8 atoms): 10 s on one H200.", "ωB97M-V single point of a molecule in our DFT code, with a search for lower electronic states (8 atoms): 16 s on one H200.", "HSE06-D3(BJ) single point of a molecule in our DFT code, with a search for lower electronic states, 2 runs (2 atoms): 10 to 15 s each on 8 vCPUs (AMD EPYC).", "ωB97M-V single point of a molecule in our DFT code, with a search for lower electronic states, 2 runs (2 atoms): 27 to 54 s each on 8 vCPUs (AMD EPYC).", "rev-vdW-DF2 single point in our DFT code, with a search for lower electronic states (126 atoms): 54 s on 16 vCPUs (AMD EPYC).", "RPBE single point in our DFT code, with a search for lower electronic states (126 atoms): 48 s on 16 vCPUs (AMD EPYC).", "HSE06-D3(BJ) single point in our DFT code, with a search for lower electronic states (126 atoms): 24 s on one H200.", "ωB97M-V single point in our DFT code, with a search for lower electronic states (126 atoms): 51 s on one H200.", "rev-vdW-DF2 single points on 6 structures in our DFT code, with a search for lower electronic states, 2 runs (134 atoms): 359 to 379 s each on 16 vCPUs (AMD EPYC).", "RPBE single points on 6 structures in our DFT code, with a search for lower electronic states, 2 runs (134 atoms): 394 to 406 s each on 16 vCPUs (AMD EPYC).", "HSE06-D3(BJ) single points on 6 structures in our DFT code, with a search for lower electronic states, 2 runs (134 atoms): 112 to 132 s each on one H200.", "ωB97M-V single points on 6 structures in our DFT code, with a search for lower electronic states, 2 runs (134 atoms): 265 to 303 s each on one H200.", "r²SCAN+rVV10 force constants by finite differences in our DFT code, 13 runs (126 to 134 atoms): 342 to 1,609 s each on 16 vCPUs (AMD EPYC, Intel Xeon).", "r²SCAN+rVV10 force constants by finite differences in our DFT code, 3 runs (2 to 8 atoms): 21 to 246 s each on 8 vCPUs (AMD EPYC, Intel Xeon)."]}